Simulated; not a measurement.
{"material": "ZrIr₂ on Cd₂SeTe(001)", "family": "metallic compounds on III–V and II–VI semiconductors", "design": {"semiconductor": "Cd2SeTe", "face": "(001)", "contact": "ZrIr2"}, "name": "ZrIr₂ on Cd₂SeTe(001)", "semiconductor": "Cd2SeTe", "semiconductor_face": "(001)", "contact": "ZrIr2", "contact_structure": "relaxed from COD 1522490", "contact_space_group": "Fd-3m", "spin": "none, so any magnetic order is left out", "terminating_element": null, "segregated_element": null, "method": "Periodic cells of alternating semiconductor and contact, each with two interfaces and its own orientation of the contact, which takes the strain. The learned potential PET-MAD chose each cell's endings and arrangement. Our DFT code then relaxed all but the semiconductor's middle in r²SCAN (PAW, 480 eV). A barrier joins r²SCAN's Fermi level to the bulk's HSE06 band edges through the electrostatic potential in that middle, with spin–orbit coupling in the valence edge. It and the interface energy are means of the cell's two interfaces. The interface energy is against the bulk semiconductor and the strained contact, whose strain energy is the learned potential's, at the chemical potentials given, which are in the middle of any range that is left free, and against the pure element for any added atoms. That with no reservoir has each cell at the potentials that favour it least, of those that the two crystals allow with the difference between the two mixed elements held as given. A relaxation has settled once its forces are under 0.12 eV/Å and the next step promises under 0.03 eV, or once they are under 0.35 eV/Å and two steps have gained under 0.03 eV.", "check_against_measurements": {"summary": "This method failed its comparison with measurements on such contacts. Against 47 published barriers of cleanly laid contacts on III–V crystals, nearly all pure metals and two on an antimony-covered face, it was 0.30 eV off (root mean square), and 0.19 eV too low on average. The difference between two contacts on one crystal was 0.22 eV off, which is worse than the 0.17 eV of predicting none, though the difference between two semiconductors under one metal did beat that. These compounds, the ordered alloys and interface energies are unchecked. So these values are this method's, and aren't known to be a real contact's.", "properties": {}}, "notes": ["with one cell, the barrier is that of the arrangement found, and another search could give a different one", "every interface is clean and at 0 K; the search lets the outer 3 to 4 Å of each crystal mix, which for a reactive metal can take up most or all of the contact, as that may be only 11 Å thick", "the search is short and can miss the lowest arrangement, and the barriers have no image lowering or band bending", "the k-mesh is shifted to leave out the zone's centre, so states at a band's very edge aren't sampled; a negative barrier means that the Fermi level lies in the band, and its size is rough", "VASP supplied the band edges' small steps from the k-mesh to the true extrema, and the spin–orbit shift", "the two mixed elements' chemical potentials differ as the energies of formation of CdSe and CdTe do, or as nearly as the contact allows", "Cd₂SeTe is an ordered crystal, which stands for the alloy with equal parts", "a parent compound's calculated gap is 0.2 to 0.4 eV too narrow, so this crystal's is probably narrower than the real alloy's", "the comparison with measurements above has no II–VI crystal; in a separate one, electron barriers on ZnS, ZnTe and CdTe were nearly 0.4 eV too low"], "caution": "Some of these results are doubtful; see the notes after them.", "electron_barrier_eV": 0.03, "hole_barrier_eV": 1.07, "hse06_band_gap_eV": 1.1, "interface_energy_J_per_m2": 1.06, "interface_energy_with_no_reservoir_J_per_m2": 1.81, "values_are": "means over the cells", "cells_without_a_result": 0, "barrier_standard_error_eV": 0.32, "barrier_standard_error_is": "from the difference between a cell's two interfaces", "chemical_potentials_against_the_elements_eV": {"Cd": -0.55, "Se": -0.95, "Te": -0.55, "Zr": -1.12, "Ir": -0.56}, "cells": [{"contact_face": "(100)", "contact_strains_percent": [-3.6, -3.6], "area_angstrom2": 101.3, "formula": "Cd40Ir55Se27Te21Zr32", "electron_barrier_eV": 0.03, "hole_barrier_eV": 1.07, "interface_energy_J_per_m2": 1.06, "rough_electron_barriers_at_the_semiconductors_upper_and_lower_faces_from_the_field_in_its_middle_eV": [-0.29, 0.34], "depth_of_the_deepest_atom_whose_bonding_differs_from_the_bulks_angstrom": 4.6, "k_mesh": [4, 4, 1], "largest_force_eV_per_angstrom": 0.08, "relaxation_settled": true, "thickest_mixed_layer_angstrom": 0.0, "contact_atoms": 87, "contact_atoms_over_3.6_angstrom_from_the_semiconductors": 56, "structure_from_the_learned_potential": {"lattice_angstrom": [[-9.0, 4.501, 0.0], [-4.5, -9.002, 0.0], [5.636, 1.812, 41.518]], "species": ["Ir", "Ir", "Ir", "Ir", "Ir", "Ir", "Ir", "Ir", "Zr", "Zr", "Zr", "Zr", "Ir", "Ir", "Ir", "Ir", "Ir", "Ir", "Ir", "Zr", "Zr", "Zr", "Zr", "Se", "Se", "Se", "Se", "Cd", "Te", "Se", "Cd", "Cd", "Cd", "Cd", "Te", "Te", "Te", "Te", "Te", "Cd", "Cd", "Cd", "Cd", "Cd", "Se", "Se", "Se", "Se", "Se", "Cd", "Cd", "Cd", "Cd", "Cd", "Te", "Te", "Te", "Te", "Te", "Cd", "Cd", "Cd", "Cd", "Cd", "Se", "Se", "Se", "Se", "Se", "Cd", "Cd", "Cd", "Cd", "Cd", "Te", "Te", "Te", "Te", "Te", "Cd", "Cd", "Cd", "Cd", "Cd", "Se", "Se", "Se", "Se", "Se", "Cd", "Cd", "Cd", "Cd", "Cd", "Te", "Te", "Te", "Te", "Te", "Cd", "Cd", "Cd", "Cd", "Cd", "Se", "Se", "Se", "Se", "Se", "Se", "Se", "Zr", "Zr", "Zr", "Zr", "Ir", "Ir", "Ir", "Ir", "Ir", "Ir", "Ir", "Ir", "Zr", "Zr", "Zr", "Zr", "Ir", "Ir", "Ir", "Ir", "Ir", "Ir", "Ir", "Ir", "Zr", "Zr", "Zr", "Zr", "Ir", "Ir", "Ir", "Ir", "Ir", "Ir", "Ir", "Ir", "Zr", "Zr", "Zr", "Zr", "Ir", "Ir", "Ir", "Ir", "Ir", "Ir", "Ir", "Ir", "Zr", "Zr", "Zr", "Zr", "Ir", "Ir", "Ir", "Ir", "Ir", "Ir", "Ir", "Ir", "Zr", "Zr", "Zr", "Zr"], "cartesian_positions_angstrom": [[-9.901, 0.562, -18.335], [-5.438, -1.788, -18.37], [-7.642, -6.174, -18.343], [-12.26, -4.152, -18.33], [-7.658, -0.647, -17.889], [-5.437, -7.419, -17.896], [-3.093, -2.826, -17.921], [-9.859, -5.032, -17.92], [-7.537, 2.028, -17.462], [-9.838, -2.428, -17.352], [-5.326, -4.716, -17.373], [-3.121, -0.192, -17.351], [-4.845, 1.768, -16.574], [-7.028, -2.736, -16.457], [-2.461, -4.843, -16.406], [-0.434, -0.526, -16.363], [-3.527, -7.106, -16.134], [-5.767, -0.462, -16.043], [-8.036, -5.063, -15.878], [-4.056, -2.53, -15.434], [-11.008, -4.684, -15.417], [-6.157, -7.02, -15.361], [-8.63, -0.251, -15.366], [-8.275, 2.378, -14.861], [-9.016, -2.923, -14.758], [-2.308, -0.5, -14.573], [-5.926, -4.376, -14.545], [-4.584, 2.146, -13.849], [-11.218, -0.036, -13.792], [-6.452, -0.16, -13.699], [-12.233, -2.789, -13.271], [-11.202, -5.318, -12.298], [-2.045, -2.106, -12.275], [-6.841, -2.285, -12.138], [-4.999, -6.829, -11.143], [-8.893, -6.659, -11.042], [-9.331, -2.3, -11.007], [-8.758, 2.304, -10.817], [-4.411, -2.286, -10.803], [-4.436, -4.749, -9.351], [-4.532, 0.111, -9.296], [-8.981, -0.114, -9.273], [-4.528, -8.85, -9.251], [-8.937, -4.419, -9.229], [-11.247, -4.492, -7.803], [-11.247, -0.017, -7.816], [-6.688, -4.506, -7.81], [-6.75, -0.003, -7.803], [-2.294, 0.014, -7.792], [-6.75, 2.25, -6.324], [-11.251, -2.25, -6.324], [-6.75, -6.751, -6.324], [-6.75, -2.25, -6.324], [-2.25, -2.25, -6.324], [-4.5, 2.25, -4.631], [-9.0, -2.25, -4.631], [-4.5, -6.751, -4.631], [-4.5, -2.25, -4.631], [-9.0, 2.25, -4.631], [-9.0, -4.501, -2.94], [-9.0, 0.0, -2.94], [-4.5, -4.501, -2.94], [-4.5, 0.0, -2.94], [0.0, 0.0, -2.94], [-11.251, -4.501, -1.47], [-11.251, 0.0, -1.47], [-6.75, -4.501, -1.47], [-6.75, 0.0, -1.47], [-2.25, 0.0, -1.47], [-6.75, 2.25, 0.0], [-11.251, -2.25, 0.0], [-6.75, -6.751, 0.0], [-6.75, -2.25, 0.0], [-2.25, -2.25, 0.0], [-4.5, 2.25, 1.693], [-9.0, -2.25, 1.693], [-4.5, -6.751, 1.693], [-4.5, -2.25, 1.693], [-9.0, 2.25, 1.693], [-9.0, -4.501, 3.384], [-9.0, 0.0, 3.384], [-4.5, -4.501, 3.384], [-4.5, 0.0, 3.384], [0.0, 0.0, 3.384], [-11.251, -4.501, 4.854], [-11.251, 0.0, 4.854], [-6.75, -4.501, 4.854], [-6.75, 0.0, 4.854], [-2.25, 0.0, 4.854], [-6.75, 2.25, 6.324], [-11.251, -2.25, 6.324], [-6.75, -6.751, 6.324], [-6.75, -2.25, 6.324], [-2.25, -2.25, 6.324], [-4.507, 2.25, 7.985], [-8.971, -2.026, 8.177], [-4.489, -6.72, 8.117], [-4.505, -2.458, 7.944], [-9.02, 1.875, 8.072], [-3.435, -4.501, 9.687], [-9.006, -4.402, 9.524], [0.448, -0.213, 9.191], [-4.367, -0.195, 9.438], [-9.738, -0.226, 10.461], [-11.12, -4.911, 11.058], [-3.135, 1.081, 11.317], [-4.905, -2.383, 11.62], [-6.906, 0.61, 11.978], [-7.7, -4.503, 12.144], [-10.038, 2.553, 12.192], [-12.367, -2.066, 12.214], [-2.88, -3.912, 12.743], [-5.164, 2.581, 12.793], [-7.46, -1.846, 12.847], [-5.314, -8.324, 12.918], [-9.091, 0.262, 13.226], [-11.411, -4.232, 13.443], [-5.557, -3.96, 13.47], [-3.425, 0.598, 13.707], [-10.34, -1.955, 13.877], [-4.485, -1.609, 13.959], [-6.693, -6.086, 14.06], [-8.164, 2.541, 13.99], [-6.432, 0.459, 14.824], [-4.112, -6.128, 14.813], [-8.781, -4.002, 14.758], [-1.911, -1.674, 14.84], [-10.938, 0.184, 15.327], [-4.316, 2.294, 15.424], [-6.555, -2.311, 15.364], [-13.25, -4.312, 15.399], [-8.75, -1.024, 15.749], [-11.038, -5.52, 15.806], [-4.31, -3.388, 15.873], [-6.61, -7.899, 15.963], [-6.437, -5.102, 16.675], [-4.162, -0.63, 16.719], [-10.928, -2.896, 16.621], [-8.658, 1.606, 16.62], [-8.137, -3.068, 17.333], [-5.864, 1.434, 17.359], [-3.474, -5.343, 17.371], [-1.219, -0.856, 17.447], [-6.924, -0.862, 17.711], [-9.23, -5.332, 17.789], [-2.478, -3.042, 17.75], [-4.698, -7.553, 17.753], [-9.792, -0.636, 18.496], [-12.03, -5.163, 18.522], [-5.28, -2.887, 18.547], [-7.556, -7.372, 18.567], [-3.124, -1.04, 19.335], [-5.373, -5.518, 19.244], [-7.66, 1.174, 19.268], [-9.873, -3.259, 19.314], [-5.377, 0.116, 19.677], [-7.631, -4.426, 19.698], [-9.899, 2.283, 19.771], [-12.132, -2.152, 19.687], [-3.04, -4.012, 20.48], [-5.3, -8.546, 20.422], [-7.554, -1.786, 20.401], [-9.804, -6.281, 20.46], [-4.771, -1.886, 21.273], [-6.898, -6.447, 21.246], [-9.141, 0.25, 21.269], [-11.481, -4.2, 21.21], [-3.589, 0.351, 21.637], [-5.733, -4.201, 21.565], [-8.01, 2.522, 21.629], [-10.379, -1.925, 21.641], [-6.465, 0.404, 22.318], [-8.704, -4.002, 22.306], [-1.944, -1.743, 22.344], [-4.184, -6.331, 22.282]]}, "structure_relaxed_in_r2scan": {"lattice_angstrom": [[-9.0, 4.501, 0.0], [-4.5, -9.002, 0.0], [5.705, 1.704, 41.6]], "species": ["Ir", "Ir", "Ir", "Ir", "Ir", "Ir", "Ir", "Ir", "Zr", "Zr", "Zr", "Zr", "Ir", "Ir", "Ir", "Ir", "Ir", "Ir", "Ir", "Zr", "Zr", "Zr", "Zr", "Se", "Se", "Se", "Se", "Cd", "Te", "Se", "Cd", "Cd", "Cd", "Cd", "Te", "Te", "Te", "Te", "Te", "Cd", "Cd", "Cd", "Cd", "Cd", "Se", "Se", "Se", "Se", "Se", "Cd", "Cd", "Cd", "Cd", "Cd", "Te", "Te", "Te", "Te", "Te", "Cd", "Cd", "Cd", "Cd", "Cd", "Se", "Se", "Se", "Se", "Se", "Cd", "Cd", "Cd", "Cd", "Cd", "Te", "Te", "Te", "Te", "Te", "Cd", "Cd", "Cd", "Cd", "Cd", "Se", "Se", "Se", "Se", "Se", "Cd", "Cd", "Cd", "Cd", "Cd", "Te", "Te", "Te", "Te", "Te", "Cd", "Cd", "Cd", "Cd", "Cd", "Se", "Se", "Se", "Se", "Se", "Se", "Se", "Zr", "Zr", "Zr", "Zr", "Ir", "Ir", "Ir", "Ir", "Ir", "Ir", "Ir", "Ir", "Zr", "Zr", "Zr", "Zr", "Ir", "Ir", "Ir", "Ir", "Ir", "Ir", "Ir", "Ir", "Zr", "Zr", "Zr", "Zr", "Ir", "Ir", "Ir", "Ir", "Ir", "Ir", "Ir", "Ir", "Zr", "Zr", "Zr", "Zr", "Ir", "Ir", "Ir", "Ir", "Ir", "Ir", "Ir", "Ir", "Zr", "Zr", "Zr", "Zr", "Ir", "Ir", "Ir", "Ir", "Ir", "Ir", "Ir", "Ir", "Zr", "Zr", "Zr", "Zr"], "cartesian_positions_angstrom": [[-9.948, 0.588, -18.408], [-5.444, -1.69, -18.392], [-7.687, -6.099, -18.397], [-12.249, -4.011, -18.464], [-7.673, -0.558, -17.921], [-5.494, -7.386, -17.95], [-3.182, -2.915, -17.936], [-9.92, -5.002, -17.897], [-7.571, 2.087, -17.511], [-9.835, -2.364, -17.352], [-5.437, -4.695, -17.406], [-3.145, -0.227, -17.416], [-4.823, 1.715, -16.66], [-7.107, -2.738, -16.538], [-2.369, -4.765, -16.369], [-0.405, -0.548, -16.496], [-3.528, -7.006, -16.275], [-5.773, -0.44, -16.018], [-8.09, -5.111, -15.857], [-4.107, -2.56, -15.457], [-11.078, -4.59, -15.468], [-6.23, -7.062, -15.405], [-8.588, -0.248, -15.328], [-8.263, 2.404, -14.902], [-9.032, -2.946, -14.733], [-2.321, -0.546, -14.645], [-5.911, -4.444, -14.586], [-4.66, 2.21, -13.854], [-11.163, -0.024, -13.766], [-6.471, -0.187, -13.651], [-12.395, -2.666, -13.406], [-11.205, -5.144, -12.339], [-2.057, -2.028, -12.285], [-6.873, -2.292, -12.074], [-4.99, -6.841, -11.092], [-8.943, -6.651, -11.011], [-9.349, -2.303, -10.922], [-8.726, 2.303, -10.87], [-4.409, -2.287, -10.785], [-4.412, -4.75, -9.334], [-4.535, 0.125, -9.282], [-8.975, -0.073, -9.256], [-4.527, -8.904, -9.244], [-8.929, -4.442, -9.175], [-11.251, -4.498, -7.772], [-11.235, -0.011, -7.789], [-6.666, -4.507, -7.784], [-6.748, 0.001, -7.778], [-2.288, 0.009, -7.776], [-6.75, 2.25, -6.324], [-11.251, -2.25, -6.324], [-6.75, -6.751, -6.324], [-6.75, -2.25, -6.324], [-2.25, -2.25, -6.324], [-4.5, 2.25, -4.631], [-9.0, -2.25, -4.631], [-4.5, -6.751, -4.631], [-4.5, -2.25, -4.631], [-9.0, 2.25, -4.631], [-9.0, -4.501, -2.94], [-9.0, 0.0, -2.94], [-4.5, -4.501, -2.94], [-4.5, 0.0, -2.94], [0.0, 0.0, -2.94], [-11.251, -4.501, -1.47], [-11.251, 0.0, -1.47], [-6.75, -4.501, -1.47], [-6.75, 0.0, -1.47], [-2.25, 0.0, -1.47], [-6.75, 2.25, 0.0], [-11.251, -2.25, 0.0], [-6.75, -6.751, 0.0], [-6.75, -2.25, 0.0], [-2.25, -2.25, 0.0], [-4.5, 2.25, 1.693], [-9.0, -2.25, 1.693], [-4.5, -6.751, 1.693], [-4.5, -2.25, 1.693], [-9.0, 2.25, 1.693], [-9.0, -4.501, 3.384], [-9.0, 0.0, 3.384], [-4.5, -4.501, 3.384], [-4.5, 0.0, 3.384], [0.0, 0.0, 3.384], [-11.251, -4.501, 4.854], [-11.251, 0.0, 4.854], [-6.75, -4.501, 4.854], [-6.75, 0.0, 4.854], [-2.25, 0.0, 4.854], [-6.75, 2.25, 6.324], [-11.251, -2.25, 6.324], [-6.75, -6.751, 6.324], [-6.75, -2.25, 6.324], [-2.25, -2.25, 6.324], [-4.496, 2.233, 7.987], [-8.979, -2.041, 8.18], [-4.499, -6.675, 8.105], [-4.504, -2.468, 7.947], [-9.016, 1.879, 8.041], [-3.322, -4.466, 9.693], [-9.037, -4.425, 9.553], [0.419, -0.186, 9.15], [-4.25, -0.218, 9.451], [-9.726, -0.466, 10.633], [-11.172, -5.028, 11.028], [-3.139, 1.091, 11.371], [-4.934, -2.411, 11.615], [-6.858, 0.646, 12.108], [-7.732, -4.454, 12.128], [-10.014, 2.544, 12.191], [-12.394, -2.103, 12.285], [-2.872, -3.907, 12.781], [-5.098, 2.559, 12.818], [-7.366, -1.86, 12.883], [-5.299, -8.31, 12.944], [-9.123, 0.171, 13.285], [-11.355, -4.257, 13.401], [-5.532, -4.022, 13.471], [-3.415, 0.564, 13.793], [-10.319, -2.041, 14.042], [-4.384, -1.668, 13.986], [-6.621, -6.133, 14.124], [-8.041, 2.432, 14.005], [-6.4, 0.44, 14.904], [-4.056, -6.114, 14.938], [-8.716, -4.048, 14.79], [-1.808, -1.66, 14.86], [-10.893, 0.201, 15.366], [-4.27, 2.265, 15.488], [-6.525, -2.336, 15.354], [-13.213, -4.389, 15.38], [-8.688, -0.975, 15.82], [-10.94, -5.464, 15.833], [-4.313, -3.481, 15.902], [-6.567, -7.969, 16.028], [-6.405, -5.135, 16.731], [-4.112, -0.638, 16.727], [-10.816, -2.849, 16.699], [-8.57, 1.672, 16.68], [-8.025, -3.037, 17.404], [-5.775, 1.482, 17.448], [-3.238, -5.17, 17.686], [-0.963, -0.706, 17.707], [-6.792, -0.84, 17.728], [-9.12, -5.303, 17.836], [-2.353, -2.821, 17.548], [-4.524, -7.36, 17.532], [-9.642, -0.614, 18.506], [-11.885, -5.139, 18.562], [-5.18, -2.915, 18.575], [-7.468, -7.416, 18.594], [-3.054, -1.083, 19.329], [-5.307, -5.593, 19.273], [-7.544, 1.2, 19.357], [-9.76, -3.224, 19.379], [-5.31, 0.032, 19.744], [-7.545, -4.467, 19.742], [-9.878, 2.149, 19.796], [-12.133, -2.361, 19.748], [-2.941, -4.078, 20.516], [-5.21, -8.602, 20.496], [-7.441, -1.806, 20.426], [-9.715, -6.328, 20.494], [-4.603, -1.921, 21.354], [-6.803, -6.452, 21.313], [-9.051, 0.167, 21.298], [-11.328, -4.315, 21.302], [-3.478, 0.335, 21.638], [-5.647, -4.211, 21.584], [-8.054, 2.489, 21.678], [-10.362, -1.962, 21.661], [-6.409, 0.379, 22.382], [-8.643, -4.043, 22.32], [-1.909, -1.79, 22.378], [-4.118, -6.364, 22.326]]}}], "notes_on_the_results": {"notes": ["in cell 1 the two interfaces together are rich in the semiconductor's anions, as the search could choose among a face's endings and add atoms; a real contact with fewer to draw on could have another barrier", "at electron barriers under 0.14 eV the Fermi level is inside r²SCAN's own conduction band, whose electrons may hold the barrier up", "the search could add or remove atoms at the chemical potentials given, as if from a reservoir, and the interface energy includes what that gained; had the two crystals been their only source, with pure elements left over or the alloy's proportions shifted, the same cells would give 1.81 J/m², or less if those elements reacted in turn", "along (001) this ordered alloy is a stack of pure planes, and the search tried only three of each face's four endings, so which parent compound's layer meets the contact, and a surplus of up to a plane, may come from that limit or from only a slight preference"]}, "run_times": ["structure search with the learned potential PET-MAD (175 atoms): 1,312 s on 16 vCPUs (AMD EPYC).", "r²SCAN relaxation in our DFT code (175 atoms): 502 s on 60 vCPUs (AMD EPYC).", "r²SCAN single point in our DFT code (175 atoms): 911 s on 60 vCPUs (AMD EPYC)."]}